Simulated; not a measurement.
{"material": "HfO2 with La on 6.25% of the cation sites and compensating vacancies on 1.56% of the O sites, as a (111) film at -2% biaxial strain", "wanted": "its permittivity, stiffness and piezoelectric constants", "series": ["Fluorite oxides with 2 La on cation sites and 1 anion vacancy, in a cell of 32 formula units, as a (111) film at -2% strain: the host changes", "HfO2 with 2 X on cation sites and 1 anion vacancy, in a cell of 32 formula units, as a (111) film at -2% strain: the element X changes", "HfO2 with 2 La on cation sites and 1 anion vacancy, in a cell of 32 formula units, as a (111) film: the strain changes", "HfO2 with 2n La on cation sites and n anion vacancies, in a cell of 32 formula units, as a (111) film at -2% strain: the number n changes"], "method": "Plane-wave PAW DFT in our DFT code, at 0 K, in a neutral periodic cell of 32 formula units, Hf30La2O63, with a smooth cutoff centred at 570 eV (510 in HSE06). Structures were searched with the learned potential PET-MAD, and relaxed on the forces of r²SCAN+rVV10. The cations are in one fixed quasi-random arrangement. Vacancies and guest anions are on the lowest sites that a search of each stress-free phase found. The search for the tetragonal phase leans against forms in which Hf and Zr lose their eighth bond, so such a form can lie lower. The film is a bulk cell with no surfaces, whose plane is held at this strain from the same composition's stress-free polar phase (positive is tensile). It can stretch and shear out of that plane. The other phases are clamped to that plane, each in the lowest of the orientations that fit it best. One that wasn't found may last in an orientation that fits less well. Values in r²SCAN, PBEsol and LDA are each relaxed again in that functional, on its own lattice. Gaps are between the last filled and the first empty level on four k-points that include Γ, after a search for lower electronic states, and HSE06's are on the r²SCAN+rVV10 structures. Optical permittivities and Born charges are by perturbation theory, on k-points that our DFT code refines. The ions' harmonic response, the stiffness and the Berry phases are by finite differences on the k-point (¼, ¼, ¼).", "definitions": "Permittivities are relative and at fixed strain, stiffnesses are at fixed field, and piezoelectric constants are the proper ones. All are those of one domain, with no part from moving walls, hopping defects or a change of phase. Axes 1, 2 and 3 are x, y and z, which lie along or near each cell's a, b and c. In the polar phase a is the long axis, and c points along the polarisation as counted from the fluorite structure. The tetragonal phase has a cell like the fluorite's, and its fourfold axis is that of its largest shift, which is usually a. d33f is along the normal of the film, with the plane across it clamped. A mean is a third of the trace. Stiffnesses are the slopes of the stress in the strained state, and C13 is that of σ3. The effective polar frequency is that at which one vibration with all the Born charges' strength would give the ions' part of the permittivity. The shifts are means along axis 3, for a field or a strain along it, and linearity is tested only there. Coordinations are Hoppe's effective ones.", "known_errors": ["Mean errors of r²SCAN+rVV10 against measurements at room temperature, with marks that were set beforehand: monoclinic and polar fluorites' static permittivity, 17% on 4 values (mark 25%); bulk yttria-stabilised zirconia's static permittivity, 21% on 4 values (mark 20%) and 44% on 1 change with doping, which misses; doped tetragonal and cubic films' static permittivity, 41% on 6 values (mark 25%), which misses; yttria-stabilised zirconia's optical permittivity, 9% on 1 value (mark 10%).", "For HfO2 and its alloys alone, the sizes were off by these amounts: static permittivity −31 to +145% (8 values).", "For ZrO2 and its alloys alone, the sizes were off by these amounts: static permittivity −11 to +27% (6 values); optical permittivity +9% (1 value).", "Laboratories differ by up to about half on these permittivities. Stiffnesses, piezoelectric constants, strained films and uncompensated vacancies weren't checked against measurements.", "Against denser k-meshes, in one or two doped cells, the semilocal permittivities, stiffnesses and e33 moved by 0.2% at most, and the shears' e by under 2%, but the one k-point splits tetragonal HfO2's two equal principal values by up to 6%.", "In 16 polar cells VASP, along our DFT code's patterns of shifts, differed on average by 2.9% in the ions' part of ε33, 3.7% in e33 and 0.6% in C33.", "In 3 doped hafnias, the standard deviation between two or three quasi-random arrangements was 0 to 2% in the monoclinic phase's mean static permittivity, 1 to 5% in the polar one's, 18 to 39% in the tetragonal one's and 7 to 43% in e33.", "In 5 doped zirconias, the standard deviation between two or three quasi-random arrangements was 0 to 1% in the monoclinic phase's mean static permittivity, 1 to 10% in the polar one's, 2 to 7% in the tetragonal one's and 3 to 32% in e33."], "doubts": ["Some of these results are doubtful; see the notes after them."], "phases": {"polar orthorhombic (Pca2₁)": {"mean_static_permittivity": {"r²SCAN+rVV10": 21.5, "r²SCAN": 21.9, "PBEsol": 22.9, "LDA": 21.4}, "static_permittivity_normal_to_the_film": {"r²SCAN+rVV10": 23.7, "r²SCAN": 24.2, "PBEsol": 25.3, "LDA": 22.8}, "static_permittivity_11_22_33": {"r²SCAN+rVV10": [20.0, 21.9, 22.5], "r²SCAN": [19.7, 22.8, 23.3], "PBEsol": [21.3, 23.8, 23.6], "LDA": [19.3, 22.6, 22.3]}, "mean_optical_permittivity": {"r²SCAN+rVV10": 4.72, "r²SCAN": 4.68, "PBEsol": 5.12, "LDA": 5.15}, "e33_C_per_m2": {"r²SCAN+rVV10": -1.85, "r²SCAN": -1.4, "PBEsol": -1.76, "LDA": -1.94}, "e31_C_per_m2": {"r²SCAN+rVV10": -1.25, "r²SCAN": -1.41, "PBEsol": -1.2, "LDA": -0.97}, "e32_C_per_m2": {"r²SCAN+rVV10": -1.71, "r²SCAN": -1.55, "PBEsol": -1.65, "LDA": -1.53}, "e15_C_per_m2": {"r²SCAN+rVV10": -0.42, "r²SCAN": -0.23, "PBEsol": -0.44, "LDA": -0.17}, "e24_C_per_m2": {"r²SCAN+rVV10": 0.63, "r²SCAN": 0.62, "PBEsol": 0.68, "LDA": 0.73}, "d33f_pm_per_V": {"r²SCAN+rVV10": -6.81, "r²SCAN": -5.96, "PBEsol": -7.05, "LDA": -4.19}, "C11_C22_C33_GPa": {"r²SCAN+rVV10": [411, 374, 381], "r²SCAN": [388, 386, 396], "PBEsol": [390, 361, 368], "LDA": [425, 385, 380]}, "C23_C13_C12_GPa": {"r²SCAN+rVV10": [128, 134, 165], "r²SCAN": [134, 126, 155], "PBEsol": [127, 132, 160], "LDA": [140, 150, 180]}, "C44_C55_C66_GPa": {"r²SCAN+rVV10": [96, 87, 123], "r²SCAN": [90, 81, 117], "PBEsol": [88, 79, 115], "LDA": [93, 92, 128]}, "gap_eV": {"r²SCAN+rVV10": 3.99, "r²SCAN": 4.21, "PBEsol": 3.51, "LDA": 3.46, "HSE06": 5.06}, "lattice_constants_A": {"r²SCAN+rVV10": [5.216, 5.009, 5.068], "r²SCAN": [5.236, 5.031, 5.093], "PBEsol": [5.212, 5.01, 5.068], "LDA": [5.164, 4.968, 5.023]}, "what_explains_them_in_r²SCAN+rVV10": {"angles_deg": [88.3, 88.5, 88.6], "volume_per_cation_site_A3": 33.07, "density_g_per_cm3": 10.42, "by_element": {"La": {"coordination": 6.5, "bond_A": 2.375, "bader_charge_e": 2.13, "mean_born_charge_e": 4.32, "shift_against_O_pm_per_MV_per_cm": 0.72, "shift_against_O_pm_per_percent_of_strain": -1.6}, "Hf": {"coordination": 6.6, "bond_A": 2.116, "bader_charge_e": 2.72, "mean_born_charge_e": 5.18, "shift_against_O_pm_per_MV_per_cm": 0.74, "shift_against_O_pm_per_percent_of_strain": -1.26}, "O": {"coordination": 3.3, "bond_A": 2.12, "bader_charge_e": -1.36, "mean_born_charge_e": -2.6}}, "mean_stress_in_the_plane_GPa": -7.9, "anions'_mean_polar_shift_A": 0.285, "vacancies'_and_guest_anions'_sites": [{"what": "anion vacancy", "bonded_sites": ["Hf", "Hf", "La"], "nearest_dopant_A": 2.0}], "effective_polar_frequency_per_cm": 305, "ions'_part_of_the_permittivity_33": {"linear": 17.8, "between fields of ±1 MV/cm": 17.8}, "with_the_ions_clamped": {"e33_C_per_m2": 0.59, "C33_GPa": 460}, "ions'_part_of_e33_C_per_m2": {"linear": -2.44, "between strains of ±0.5%": -2.47}}}, "tetragonal (P4₂/nmc)": {"orientation": "It has its fourfold axis at about 55° to the film's normal.", "mean_static_permittivity": {"r²SCAN+rVV10": 31.8, "r²SCAN": 28.5, "PBEsol": 34.0, "LDA": 32.2}, "static_permittivity_normal_to_the_film": {"r²SCAN+rVV10": 41.3, "r²SCAN": 32.8, "PBEsol": 44.1, "LDA": 41.8}, "static_permittivity's_principal_values": {"r²SCAN+rVV10": [23.1, 25.7, 46.5], "r²SCAN": [23.4, 26.8, 35.4], "PBEsol": [25.0, 27.1, 50.0], "LDA": [24.1, 25.2, 47.3]}, "mean_optical_permittivity": {"r²SCAN+rVV10": 4.73, "r²SCAN": 4.69, "PBEsol": 5.14, "LDA": 5.16}, "gap_eV": {"r²SCAN+rVV10": 4.62, "r²SCAN": 4.6, "PBEsol": 4.09, "LDA": 4.06, "HSE06": 5.79}, "lattice_constants_A": {"r²SCAN+rVV10": [5.153, 5.1, 5.079], "r²SCAN": [5.174, 5.118, 5.1], "PBEsol": [5.147, 5.099, 5.076], "LDA": [5.101, 5.056, 5.031]}, "share_of_Hf_and_Zr_with_eight_bonds_of_those_that_vacancies_allow": {"r²SCAN+rVV10": 0.34, "r²SCAN": 0.23, "PBEsol": 0.38, "LDA": 0.38}, "what_explains_them_in_r²SCAN+rVV10": {"angles_deg": [87.2, 89.1, 88.3], "volume_per_cation_site_A3": 33.31, "density_g_per_cm3": 10.344, "by_element": {"La": {"coordination": 7.8, "bond_A": 2.436, "bader_charge_e": 2.15, "mean_born_charge_e": 4.22, "shift_against_O_pm_per_MV_per_cm": 1.0}, "Hf": {"coordination": 6.7, "bond_A": 2.131, "bader_charge_e": 2.73, "mean_born_charge_e": 5.22, "shift_against_O_pm_per_MV_per_cm": 1.29}, "O": {"coordination": 3.4, "bond_A": 2.139, "bader_charge_e": -1.37, "mean_born_charge_e": -2.62}}, "mean_stress_in_the_plane_GPa": -3.7, "anions'_mean_tetragonal_shift_along_a_b_c_A": [0.21, 0.0, 0.11], "vacancies'_and_guest_anions'_sites": [{"what": "anion vacancy", "bonded_sites": ["Hf", "Hf", "Hf", "Hf"], "nearest_dopant_A": 4.2}], "effective_polar_frequency_per_cm": 238, "ions'_part_of_the_permittivity_33": {"linear": 28.7, "between fields of ±1 MV/cm": 30.8}}}, "monoclinic (P2₁/c)": {"not_found": "It relaxed to a structure nearer to the tetragonal phase. It ended 0.37 Å rms from the pure tetragonal phase, with 0 atoms over 0.7 Å from its sites, and 50% of the way to the monoclinic phase."}}, "changes": {"from": "HfO2 with La on 6.25% of the cation sites and compensating vacancies on 1.56% of the O sites, as a (111) film at 0% biaxial strain", "the polar phase's static permittivity normal to the film": {"r²SCAN+rVV10": 1.5, "r²SCAN": 1.2, "PBEsol": 1.8, "LDA": 0.6, "methods_agree_on_the_sign": "yes"}, "the polar phase's e33, in C/m²": {"r²SCAN+rVV10": -0.44, "r²SCAN": -0.1, "PBEsol": -0.41, "LDA": -0.45, "methods_agree_on_the_sign": "yes"}, "the polar phase's d33 with its plane clamped, in pm/V": {"r²SCAN+rVV10": -3.72, "r²SCAN": -2.45, "PBEsol": -4.15, "LDA": -1.82, "methods_agree_on_the_sign": "yes"}, "the tetragonal phase's static permittivity normal to the film, with its fourfold axis at about 55° to the film's normal": {"r²SCAN+rVV10": 8.2, "r²SCAN": -1.1, "PBEsol": 7.6, "LDA": 7.7, "methods_agree_on_the_sign": "no", "note": "In at least one method the other case's tetragonal cell is far from its pure phase."}}, "r²SCAN+rVV10_structure_of_the_polar_phase": {"cell_A": [[10.43, 0.13, 0.159], [0.114, 10.015, 0.159], [0.114, 0.13, 10.135]], "fractional_positions": {"La": "0.9939 0.0045 0.9922; 0.7502 0.5089 0.7523", "Hf": "0.9840 0.9913 0.5012; 0.0212 0.7525 0.7480; 0.0200 0.7569 0.2494; 0.9882 0.4889 0.0005; 0.9838 0.4902 0.4965; 0.0116 0.2584 0.7468; 0.0198 0.2621 0.2574; 0.7635 0.9805 0.7436; 0.7675 0.9931 0.2554; 0.7405 0.7676 0.0203; 0.7346 0.7620 0.4922; 0.7676 0.4890 0.2486; 0.7314 0.2575 0.0039; 0.7333 0.2566 0.4997; 0.4868 0.9931 0.9963; 0.4826 0.9949 0.4963; 0.5003 0.7653 0.7416; 0.5158 0.7587 0.2487; 0.4875 0.4902 0.0058; 0.4857 0.4875 0.5023; 0.5151 0.2518 0.7531; 0.5173 0.2574 0.2528; 0.2601 0.9894 0.7490; 0.2667 0.9897 0.2473; 0.2371 0.7539 0.9983; 0.2320 0.7574 0.4964; 0.2635 0.4809 0.7465; 0.2690 0.4896 0.2527; 0.2355 0.2638 0.0059; 0.2339 0.2565 0.4990", "O": "0.8593 0.8359 0.8688; 0.8815 0.8434 0.6228; 0.8732 0.8544 0.3766; 0.8751 0.8448 0.1351; 0.9480 0.5826 0.8167; 0.8211 0.5916 0.5443; 0.9386 0.5826 0.3054; 0.8108 0.5819 0.0507; 0.8749 0.3348 0.8822; 0.8807 0.3518 0.6216; 0.8681 0.3546 0.3771; 0.8844 0.3559 0.1295; 0.9276 0.0798 0.7781; 0.8069 0.0775 0.5568; 0.9350 0.0893 0.3178; 0.8052 0.0930 0.0824; 0.6183 0.8583 0.8728; 0.6273 0.8900 0.6238; 0.6158 0.8932 0.3739; 0.6308 0.9027 0.1269; 0.5785 0.6493 0.5831; 0.6888 0.6656 0.3109; 0.5722 0.6573 0.0702; 0.6088 0.3753 0.8835; 0.6243 0.3812 0.6227; 0.6210 0.3971 0.3745; 0.6333 0.3938 0.1285; 0.6753 0.1385 0.8320; 0.5640 0.1535 0.5718; 0.6809 0.1606 0.3243; 0.5585 0.1601 0.0733; 0.3667 0.8544 0.8722; 0.3771 0.8535 0.6182; 0.3677 0.8530 0.3716; 0.3895 0.8533 0.1196; 0.4678 0.5868 0.8223; 0.3240 0.5911 0.5739; 0.4367 0.5887 0.3216; 0.3220 0.5884 0.0726; 0.3677 0.3567 0.8746; 0.3809 0.3484 0.6253; 0.3722 0.3544 0.3781; 0.3819 0.3512 0.1277; 0.4287 0.0825 0.8145; 0.3140 0.0877 0.5704; 0.4327 0.0879 0.3185; 0.3173 0.0857 0.0653; 0.1263 0.8768 0.8626; 0.1319 0.8937 0.6199; 0.1174 0.8947 0.3732; 0.1459 0.8817 0.1300; 0.1985 0.6514 0.8185; 0.0702 0.6547 0.5684; 0.1858 0.6577 0.3223; 0.0644 0.6618 0.0633; 0.1200 0.3892 0.8756; 0.1328 0.3918 0.6266; 0.1220 0.3953 0.3763; 0.1366 0.4066 0.1279; 0.1714 0.1488 0.8323; 0.0642 0.1626 0.5614; 0.1891 0.1603 0.3224; 0.0775 0.1777 0.0875"}}, "notes_on_the_results": {"doubts": ["In every method the tetragonal cell has distorted with the cell's own period, and only 23 to 38% of the Hf and Zr that could have eight bonds keep them. That can halve its permittivity."]}, "run_times": ["one phase's search with PET-MAD, and its r²SCAN+rVV10 relaxations in our DFT code, 3 runs (95 atoms): 858 to 1,391 s each on 4 vCPUs (AMD EPYC).", "one phase's search with PET-MAD, and its r²SCAN+rVV10 relaxations in our DFT code, 3 runs (95 atoms): 836 to 1,743 s each on 8 vCPUs (AMD EPYC).", "one phase's r²SCAN+rVV10 relaxations in our DFT code as a clamped film, with starts and steps from PET-MAD, 3 runs (95 atoms): 466 to 1,540 s each on 8 vCPUs (Intel Xeon).", "r²SCAN+rVV10 relaxations and responses to fields and strains, for 2 phases, in our DFT code (95 atoms): 3,265 s on 16 vCPUs (AMD EPYC).", "the phases relaxed again in r²SCAN, in our DFT code, with steps from PET-MAD (95 atoms): 368 s on 8 vCPUs (AMD EPYC).", "r²SCAN relaxations and responses to fields and strains, for 2 phases, in our DFT code (95 atoms): 2,688 s on 16 vCPUs (Intel Xeon).", "the phases relaxed again in PBEsol, in our DFT code, with steps from PET-MAD (95 atoms): 597 s on 8 vCPUs (Intel Xeon).", "PBEsol relaxations and responses to fields and strains, for 2 phases, in our DFT code (95 atoms): 928 s on 16 vCPUs (AMD EPYC).", "the phases relaxed again in LDA, in our DFT code, with steps from PET-MAD (95 atoms): 141 s on 8 vCPUs (AMD EPYC).", "LDA relaxations and responses to fields and strains, for 2 phases, in our DFT code (95 atoms): 1,525 s on 16 vCPUs (AMD EPYC).", "HSE06 single points in our DFT code, with a search for lower electronic states (95 atoms): 23 s on one H100."]}